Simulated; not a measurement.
{"formula": "AuAl", "space_group": "Pnma", "property": "Seebeck coefficient against doping and temperature", "of": {"carriers": "holes"}, "method": {"name": "Boltzmann equation at a constant relaxation time, on HSE06's bands with spin–orbit coupling, as our own script fitted them to its levels and r²SCAN's", "program": "The DFT code and BoltzTraP2 26.3.1", "known_error": "In our tests on five undoped semimetals at 300 K, it had the wrong sign in two, and missed the measured coefficients by 8 to 79 μV/K, while it gave another, Fe₂VAl, a false gap of about 1 eV. In later tests with the DFT code on ScAs and WSi₂, whose bands overlap by over 1 eV, it had the right signs, and missed their small coefficients by up to 7 μV/K. Our only test on a doped crystal whose bands overlap by over 0.1 eV in r²SCAN was Cu₃SbSe₄, which is really a semiconductor, and there it missed measured coefficients by up to 370 μV/K."}, "notes": ["Each mass is that of one parabolic band with as many holes and the same conductivity or Seebeck coefficient. Those are of the holes alone, and count the undoped crystal's own among them. The Seebeck mass is null where no such band was found.", "The values without an axis are for grains of all orientations side by side.", "While one sign of carrier conducts, the coefficient depends on how the relaxation time changes with energy, and not on its length. The second set of values has scattering in proportion to the density of states, which in doped crystals missed measurements by more, nearly always falling short, and sometimes had the wrong sign. Among undoped semimetals it had the measured sign in CoSi, NbP, NbAs, TaAs and ScAs, but on r²SCAN's bands not in Fe₂VAl.", "Doping only moves the Fermi level in the static crystal's bands, which is crude at 10²¹ per cm³. Phonon drag and polarons are left out, and whether the crystal can be so doped or so heated isn't calculated."], "caution": "Some of these results are doubtful; see the notes after them.", "structure": {"cell": {"a": 6.196, "b": 3.567, "c": 6.246}, "sites": [["Au", "4c", 0.0077, 0.25, 0.1875], ["Al", "4c", 0.1767, 0.25, 0.5737]], "relaxed_in": "r²SCAN", "starting_structure": "a calculated one from the Materials Project"}, "values": {"seebeck_coefficient_microvolt_per_K": null}, "ground_state": {"method": "r²SCAN", "program": "dft", "energy_above_hull_meV_per_atom": 5, "magnetic_order": "none"}, "notes_on_the_results": {"notes": ["The fit to HSE06's levels misses by more than our check allows. The interpolation misses further points by about 25 meV and puts a band edge 47 meV beyond every calculated level, which is more than our check allows. So the figures are only a guide, and aren't counted as this crystal's values.", "The bands are r²SCAN's, corrected by a fit to HSE06's own levels at 66 k-points. Near the edges the fit misses a point that is left out of it by about 68 meV, on average.", "The bands have an overlap of 3.37 eV, against an overlap of 3.03 eV in r²SCAN with spin–orbit coupling. A narrow gap or an overlap can change much with the method, and these results with it. HSE06 was made self-consistent on a thin k-mesh, which can widen a narrow gap by about 0.05 eV.", "Within 0.3 eV of their top, the valence bands have maxima at a point near k = (0.32, 0, 0) (2 valleys). Here k is in the reciprocal axes of the conventional cell. Near the conduction band's bottom the fit misses one of HSE06's own levels by 29 meV. Valleys with a barrier of under 15 meV between them count as one.", "BoltzTraP2 interpolated the bands from 818 k-points that symmetry leaves distinct, and misses further points in and around the overlap by about 25 meV.", "If the real crystal has a gap, even HSE06 may leave it too narrow or closed, since the structure was relaxed without one, which can move the bonds that set it.", "The undoped crystal's own electrons and holes change the coefficient by 10 μV/K or more up to 10²¹ per cm³ at 300 K, up to 10²¹ at 600 K and up to 10²¹ at 900 K, and the second set's often at heavier doping and lower temperature too. Those values, of which some even have their sign reversed, hang on the overlap, and on giving electrons and holes the same relaxation time.", "The undoped values hang on the overlap, and the coefficient above all on the assumption that electrons and holes have the same relaxation time. At 600 and 900 K the two sets disagree even in its sign, so the bands alone don't settle it.", "No doping that was calculated gives the coefficient the carriers' own sign, so they have no power factor.", "The remaining notes are on the crystal's structure and ground state.", "The crystal's relaxation began in space group P2_1/m with 8 atoms in the primitive cell, and ended within 0.03 Å of the higher symmetry of space group Pnma."]}, "run_times": {"this_property": ["r²SCAN+SOC single point with band energies, 11 runs (8 atoms, 400 k-points): from 11 s (bands at 12 k-points) to 23 s (bands at 123 k-points) on 16 vCPUs (AMD EPYC), summing to 3.4 min.", "Gaussian-process model of a hybrid's correction to the bands, 5 runs: 1 s each on 4 vCPUs (Intel Xeon), summing to 5 s.", "HSE06+SOC single point with band energies, 4 runs (8 atoms, 45 k-points, light settings): from 3.0 min (bands at 12 k-points) to 4.1 min (bands at 18 k-points) on 16 vCPUs (AMD EPYC), summing to 14 min.", "BoltzTraP2, band interpolation and Boltzmann transport (8 atoms, 10 bands, 818 irreducible k-points): 32 s on 4 vCPUs (Intel Xeon).", "BoltzTraP2, band interpolation and search for valleys (8 atoms, 10 bands, 818 irreducible k-points): 27 s on 4 vCPUs (Intel Xeon).", "Together these used 4.7 vCPU-hours."]}}